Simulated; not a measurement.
{"formula": "Na2Cd2TeO6", "space_group": "C2/m", "property": "Bader charges", "method": {"name": "r²SCAN, with Bader's analysis of the density", "program": "our DFT code", "known_error": "In our tests on over 100 crystals, our DFT code's and VASP's mean charges of an element differed by 0.01 e in the median, and by about 0.3 e at most, in perchlorates, where our DFT code's match a calculation with all the electrons."}, "notes": ["A Bader charge is not an oxidation state: in a salt it's usually smaller, and in an alloy it also counts how the atoms share the space.", "Our own script averages the atoms' charges, and gives any maximum of the density on a bond between two like atoms of a non-metal or metalloid to those atoms.", "The values leave out spin–orbit coupling.", "The remaining notes are on the crystal's structure and ground state.", "The gap of an oxide of Zn, Cd, In or tetravalent Sn in r²SCAN is often half the real one."], "structure": {"cell": {"a": 5.781, "b": 9.561, "c": 5.789, "beta": 110}, "sites": [["Na", "4g", 0, 0.1734, 0], ["Cd", "4h", 0, 0.3386, 0.5], ["Te", "2c", 0, 0, 0.5], ["O", "4i", 0.2076, 0, 0.2974], ["O", "8j", 0.2063, 0.1467, 0.7052]], "relaxed_in": "r²SCAN", "starting_structure": "a calculated one, made by putting other elements into a structure from the Materials Project or the Crystallography Open Database and relaxing it with the learned potential PET-OMat"}, "values": {"mean_charges_e": {"Na": 0.89, "Cd": 1.28, "Te": 3.33, "O": -1.28}, "mean_basin_volumes_Å3": {"Na": 8.6, "Cd": 14.9, "Te": 8.7, "O": 15.6}}, "ground_state": {"method": "r²SCAN", "program": "our DFT code", "energy_above_hull_meV_per_atom": 26, "magnetic_order": "none"}, "run_times": {"this_property": ["Our DFT code, r²SCAN single point with Bader charges (11 atoms, 256 k-points): 16 s on 4 vCPUs (AMD EPYC)."]}}